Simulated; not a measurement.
{"step": "CFO* → CF* + O*", "face": "Pt(111)", "about": "Part of a network of reactions for the thermal atomic layer deposition of Pt on itself. The slab was cut from the crystal at rev-vdW-DF2's lattice (a = 3.954 Å), and is 6.8 Å thick, with its lowest 50% of atoms held. In rev-vdW-DF2's tests of this slab with Cl, CO and an adatom, a finer k-mesh than the energies' moved an energy of adsorption by up to 0.02 eV (1.5%), a wider cell (where the site was the same) by 0.03 eV (1.7%), and more held layers by 0.04 eV (2.7%), where the percentages are of those energies' mean size.", "method": "Plane-wave PAW DFT in our DFT code. rev-vdW-DF2 made the structures and vibrations, from starts that learned potentials proposed, and r²SCAN+rVV10, optB88-vdW and RPBE are single points on those structures. optB88-vdW is close kin to rev-vdW-DF2, so their agreement shows little, and RPBE has no dispersion, so it binds large fragments too weakly. A star marks what is adsorbed. Each fragment is alone in its cell on a clean face, where a film that grows is crowded and rough. Energies are electronic, with no zero-point energy unless they say so. The slab is Pt76, with its lowest 38 atoms held, in a cell of 1.29 nm² by 22.5 Å, with a dipole correction. Its k-mesh is 2×2 shifted for structures and 3×3 shifted for energies, which are extrapolated from a Gaussian smearing of 0.2 eV. Each energy had a search for lower electronic states. rev-vdW-DF2's also tested for a magnet, and the other methods have spin only where it found one. Wavenumbers are with the slab held still, so by the reduced mass the stretch of a bond to one of its atoms is too low, by up to about half where that atom is much the lighter. Reactants and products are each at their lowest found, and apart, from runs that aren't among those timed here. Atoms count as bonded within 1.22 times the sum of their covalent radii plus 0.1 Å, and hollows of different stacking aren't told apart.", "search": "The learned potential PET-MAD began 18 scans and 40 guesses with the bonds half made, and refined the lowest, which it also tried at 24 other places. Another learned potential climbed from 32 copies of the lowest tops. DFT tried 3 of the lowest paths, and a lower one may exist. Moves between sites and conformers are taken to be faster than the step. One calculator jumped between all these structures, which is the likely cause of any warning on its trajectory's energy.", "known_errors": ["Against 15 barriers of small molecules on Ru, Rh, Ir and NiAl, derived from measurements (three are those of functionals that match molecular beams, one of them RPBE), the mean absolute error was 0.41 eV (46% of the mean size) in rev-vdW-DF2, 0.50 (55%) in r²SCAN+rVV10, 0.35 (39%) in optB88-vdW and 0.16 (18%) in RPBE. On average rev-vdW-DF2 put the 7 from the gas 0.56 eV (77%) too low, the 5 splittings on the surface 0.29 eV (31%) too low and the 3 recombinations 0.28 eV (22%) too high. In rev-vdW-DF2, 29 differences between them of over 0.2 eV (0.87 on average) were 58% off, and 86% had the right sign. So rev-vdW-DF2 missed our pass mark (0.2 eV and 25%, with differences under 50% off and 85% right in sign). RPBE met it. Trends between faces are barely tested. No measured case had a halogen, a precursor or a large ligand, or was on Mo or a silicide.", "A random 162 steps were searched again on PET-MAD alone, about three times as hard and from another seed. In rev-vdW-DF2 its top was over 0.1 eV lower (about 14% of a typical barrier) in 24, and that much higher in 11. Only 10 of the lower ones were converged saddles that lead to the products, and those were at most 0.5 eV lower.", "As a test of the program alone, VASP made r²SCAN+rVV10 single points on the same structures for 1099 steps of smaller fragments without spin. Its barriers differed from our DFT code's by a mean 0.004 eV (0.6% of their mean size), and by at most 0.03."], "outcome": "The top is a saddle that was converged on DFT's forces, with a negative curvature along its mode. DFT relaxations from its two sides gave the structures before and after it. Those could stop at 0.05 eV/Å, so either may be a shelf and no true minimum.", "top_above_the_reactants_eV": {"rev-vdW-DF2": 2.26, "r²SCAN+rVV10": 2.23, "optB88-vdW": 2.37, "RPBE": 2.63, "range": "0.40 eV, 17% of their mean size (0.14 eV without RPBE)"}, "reaction_energy_eV": {"rev-vdW-DF2": 0.44, "r²SCAN+rVV10": 0.21, "optB88-vdW": 0.56, "RPBE": 0.84, "range": "0.63 eV, 123% of their mean size (0.35 eV without RPBE)", "signs": "agree"}, "rates": {"about": "By transition-state theory, at kT/h over the highest in free energy of the top and the two sides, with no tunnelling, diffusion or count of equivalent paths. Where two fragments meet, a constant is per site, and is to be multiplied by both coverages. The adsorbate's atoms vibrate harmonically on a rigid slab, with imaginary modes and those under 50 cm⁻¹ raised to that, which understates the entropy of what is loosely bound.", "°C": [200, 300, 400], "forward": {"rev-vdW-DF2_zero_point_change_to_the_top_eV": -0.07, "rev-vdW-DF2_prefactor_over_the_top_at_300_°C_per_s": "2.9e+11", "log10_rate_constant_per_s": {"rev-vdW-DF2": [-11.9, -7.8, -4.9], "r²SCAN+rVV10": [-11.6, -7.6, -4.7], "optB88-vdW": [-13.1, -8.8, -5.7], "RPBE": [-15.9, -11.1, -7.7], "range": [4.3, 3.5, 3.0], "range_without_RPBE": [1.5, 1.2, 1.0]}}, "backward": {"rev-vdW-DF2_zero_point_change_to_the_top_eV": -0.03, "rev-vdW-DF2_prefactor_over_the_top_at_300_°C_per_s": "1.2e+13", "log10_rate_constant_per_s": {"rev-vdW-DF2": [-6.0, -2.6, -0.2], "r²SCAN+rVV10": [-8.1, -4.4, -1.8], "optB88-vdW": [-5.9, -2.5, -0.2], "RPBE": [-5.7, -2.4, 0.0], "range": [2.4, 2.0, 1.8], "range_without_RPBE": [2.2, 1.9, 1.6]}}}, "in_rev-vdW-DF2": {"apart": {"CFO*": "C to 1 Pt", "CF*": "C to 3 Pt", "O*": "O to 3 Pt"}, "along_the_path": {"before": {"eV_against_the_top_on_the_structures_mesh": -2.09, "parting_O1–C2_Å": 1.27, "bonded": "O to 1 Pt; C to 2 Pt"}, "top": {"eV_against_the_top_on_the_structures_mesh": 0.0, "parting_O1–C2_Å": 1.88, "bonded": "O to 2 Pt; C to 3 Pt"}, "after": {"eV_against_the_top_on_the_structures_mesh": -1.06, "parting_O1–C2_Å": 3.09, "bonded": "O to 3 Pt; C to 3 Pt"}}, "at_the_top": {"bonds_to_the_slab_Å": {"O1–Pt(s)": [2.0, 2.1], "C2–Pt(s)": [1.96, 2.06, 2.24]}, "own_bonds_Å": {"C2–F3": 1.32}, "bader_charge_e": -0.65, "bader_charges_e": {"O1": -0.65, "C2": 0.6, "F3": -0.61}, "work_function_eV": {"clean": 5.95, "with_it": 6.0}, "d_band_centre_of_the_bonded_atoms_when_clean_eV": -2.18, "largest_move_of_a_slab_atom_Å": 0.34, "wavenumbers_cm-1": "502i 153 175 272 315 370 496 591 1140", "structure_Å": "O1 0.00 0.00 1.52; C2 0.10 1.86 1.27; F3 0.19 2.18 2.54; Pt(s) -1.02 -0.95 0.08; Pt(s) 1.47 0.74 0.21; Pt(s) -1.43 2.05 0.05; Pt(s) 0.94 3.56 0.08"}}, "run_times": ["a search for a fragment's poses with the learned potential PET-MAD (79 atoms): 586 s on 16 vCPUs (Intel Xeon).", "a search for a step's saddles with the learned potential PET-MAD (79 atoms): 807 s on 16 vCPUs (Intel Xeon).", "rev-vdW-DF2 search for a saddle and its ends in our DFT code, with the learned potential PET-MAD choosing the steps, 2 runs (79 atoms): 721 to 1,341 s each on 16 vCPUs (AMD EPYC, Intel Xeon).", "rev-vdW-DF2 relaxation of a slab in our DFT code (76 atoms): 85 s on 16 vCPUs (Intel Xeon).", "rev-vdW-DF2 single point on a slab in our DFT code, with a search for lower electronic states, 3 runs (76 to 79 atoms): 46 to 482 s each on 16 vCPUs (AMD EPYC, Intel Xeon).", "r²SCAN+rVV10 single point on a slab in our DFT code, with a search for lower electronic states, 2 runs (76 to 79 atoms): 208 to 352 s each on 16 vCPUs (AMD EPYC, Intel Xeon).", "optB88-vdW single point on a slab in our DFT code, with a search for lower electronic states, 2 runs (76 to 79 atoms): 71 to 81 s each on 16 vCPUs (AMD EPYC, Intel Xeon).", "RPBE single point on a slab in our DFT code, with a search for lower electronic states, 2 runs (76 to 79 atoms): 78 to 120 s each on 16 vCPUs (AMD EPYC, Intel Xeon).", "searches for saddles and their ends with a learned potential, and not DFT (79 atoms): 4 s on one shared H100.", "rev-vdW-DF2 force constants of an adsorbate by finite differences in our DFT code (79 atoms): 395 s on 16 vCPUs (AMD EPYC)."]}